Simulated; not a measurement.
{"formula": "Fe(CO3)(SO4)", "space_group": "P-1", "property": "altermagnetism and spin splitting", "method": {"name": "r²SCAN+U+rVV10 (U = 2.5 eV on Fe)", "program": "dft", "known_error": "Its classing of a given order agreed with a second analysis for all 137 antiferromagnets in our tests, so it is as sure as the calculated order and structure."}, "notes": ["These values belong to the calculated collinear order, which may well not be the real one, and another order would have others.", "The remaining notes are on the crystal's structure and ground state.", "In our tests on oxides, the gap in r²SCAN with a U missed measured ones by 0.5 eV on average, and was about as often too wide as too narrow.", "r²SCAN+U+rVV10 can choose the wrong magnetic order, or give one to a crystal that really has none."], "structure": {"cell": {"a": 5.021, "b": 6.259, "c": 7.939, "alpha": 93, "beta": 96.78, "gamma": 93.16}, "sites": [["Fe", "2i", 0.1883, 0.2415, 0.3185], ["C", "2i", 0.2627, 0.2536, 0.0297], ["S", "2i", 0.2625, 0.7559, 0.4241], ["O", "2i", 0.0266, 0.2281, 0.0753], ["O", "2i", 0.1283, 0.5561, 0.3429], ["O", "2i", 0.1392, 0.8225, 0.5776], ["O", "2i", 0.2391, 0.9232, 0.3014], ["O", "2i", 0.306, 0.2492, 0.8784], ["O", "2i", 0.4494, 0.275, 0.5239], ["O", "2i", 0.4555, 0.2826, 0.1519]], "relaxed_in": "r²SCAN+U+rVV10 (U = 2.5 eV on Fe)", "starting_structure": "a calculated one from the Materials Project"}, "values": {"is_altermagnet": false, "largest_spin_moment_within_a_sphere_μB": 3.92}, "ground_state": {"method": "r²SCAN+U+rVV10", "program": "dft", "energy_above_hull_meV_per_atom": 127, "magnetic_order": "antiferromagnetic"}, "notes_on_the_results": {"notes": ["In the calculated order, spins are parallel out to 4.75 Å, and opposed in all of the Fe–Fe pairs at 4.83 Å and in none at 4.93 Å. The real crystal's pattern can be another.", "It isn't an altermagnet, since a translation takes one spin's atoms to the other's, which makes the two spins' bands the same at every k-point. None of the orders that were searched is one.", "The remaining notes are on the crystal's structure and ground state.", "The crystal's relaxation began in space group P2_1/m with 20 atoms in the primitive cell, and didn't keep that symmetry."]}}